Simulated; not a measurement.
{"formula": "In3IBr2", "space_group": "I4/mmm", "property": "refractive index and optical absorption", "method": {"name": "r²SCAN+rVV10 by independent particles, moved to HSE06's gap, without excitons, local fields, phonons or spin–orbit coupling", "program": "dft", "known_error": "In our tests on 54 crystals with direct gaps over 1.2 eV, it missed the refractive index measured below the gap by 3% on average, while Abbe numbers were about a quarter too high, and absorption near the edge was often only half the measured."}, "notes": ["If p, d or f levels of I form a band edge, spin–orbit coupling mixes them, which can brighten a weak or forbidden transition, though not one that parity forbids, and can shrink the spread between polarisations.", "The onsets share the error of HSE06's gap. In our tests on 31 oxides and halides of Zn, Cd, Ga, In, Ge, Sn or Sb, HSE06's gap was nearly always narrower than the measured one, by 0.55 eV on average.", "Coordinates of k are in the reciprocal axes of the conventional cell."], "caution": "Some of these results are doubtful; see the notes after them.", "values": {"refractive_index_at_long_wavelengths": 2.59, "electronic_permittivity": 6.7, "refractive_index_at_589_nm": 3.08, "refractive_index_at_589_nm_by_polarisation": {"across c": 3.13, "along c": 2.99}, "birefringence_at_long_wavelengths": 0.011, "birefringence_at_589_nm": 0.141, "abbe_number": null, "onset_of_direct_absorption_at_1_per_μm_eV": 1.39, "onset_above_band_gap_eV": 0.14, "onset_of_direct_absorption_at_10_per_μm_eV": 2.51, "direct_absorption_at_589_nm_per_μm": 3.7, "efficiency_of_an_ideal_solar_cell_0.5_μm_thick_by_direct_absorption_percent": 26.9}, "structure": {"cell": {"a": 4.722, "c": 19.942}, "sites": [["In", "2a", 0, 0, 0], ["In", "4e", 0, 0, 0.3282], ["I", "2b", 0, 0, 0.5], ["Br", "4e", 0, 0, 0.1639]], "relaxed_in": "r²SCAN+rVV10", "starting_structure": "a calculated one from the Alexandria database"}, "ground_state": {"method": "r²SCAN+rVV10", "program": "dft", "energy_above_hull_meV_per_atom": 82, "magnetic_order": "none"}, "notes_on_the_results": {"notes": ["Every transition is moved up by 0.37 eV, which makes the least direct gap 1.26 eV, as in HSE06. That is also its band gap.", "The transition across r²SCAN+rVV10's least direct gap, at the zone-boundary point k = (0.5, 0, 0.5), is weak: its Kane energy 2|p|²/m is 0.43 eV, as a mean over polarisations (0.37 across c and 0.56 along c). The first transition at that point whose mean Kane energy is 1 eV or more lies 0.83 eV higher.", "Some polarisation reaches 1 per μm at 1.33 eV, and at 1.46 eV all of them do, a spread of 0.13 eV. By axis, it is first reached at 1.46 eV across c and 1.33 eV along c.", "Up to 8 eV, the mean ε₂, smoothed by 0.1 eV, has a peak of 9.9 at 4.7 eV.", "Light of 589 nm lies above the direct gap, so the index there is the real part of a complex one, which we haven't tested and which can change fast with the wavelength. The mean index rises by 0.1751 from 656 to 486 nm, for an Abbe number of 11.9, which doesn't count, since the crystal absorbs at or near those wavelengths.", "Sunlight (AM1.5G) offers 37.2 mA/cm² above the band gap of 1.26 eV, of which a film 500 nm thick on a mirror, with no reflection at its front, absorbs 30.6. With only the radiative loss of a perfect absorber with that gap, a film's efficiency would be 26.9%.", "Spin–orbit coupling, which is left out, narrows the least direct gap by 0.05 eV, and may move the onsets by as much.", "The remaining notes are on the crystal's structure and ground state.", "At its size, the gap in r²SCAN+rVV10 is typically 20 to 40% too narrow, by our tests, and can be under half the real one."]}, "run_times": {"this_property": ["HSE06 single point with band energies (6 atoms, 64 k-points, bands at 1 k-point): 16 s on 16 vCPUs (Intel Xeon).", "r²SCAN+rVV10 single point with independent-particle optics (6 atoms, 72 k-points, 74 bands, k·p interpolation between the k-points): 53 s on 4 vCPUs (Intel Xeon).", "r²SCAN+rVV10 single point with independent-particle optics (6 atoms, 72 k-points, 1 k-point for the optics, 11 empty bands): 19 s on 4 vCPUs (Intel Xeon).", "Together these used 9.1 vCPU-minutes."]}}